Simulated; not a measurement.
{"formula": "LaIr2Zn2B", "space_group": "P4/mmm", "property": "relaxed structure and formation energy", "method": {"name": "r²SCAN", "program": "our DFT code", "known_error": "On alloys and other crystals with few anions or none in our tests, it missed measured formation enthalpies by 0.05 eV per atom and volumes by 1.5% on average. Its competing phases and elements may have used any of our builds. Put on one zero, their energies agreed within 0.13 meV per atom in nine of ten, but about one magnetic run in fifty ended in another state."}, "notes": ["A learned potential took the relaxation's first steps, and DFT finished it. No distortion of lower symmetry was looked for, except any that an order of spins or orbitals brings, so the crystal may be unstable against one.", "The values with spin–orbit coupling rest on a further run, with no atom moved. All the others leave it out. In our tests on six compounds, our DFT code and VASP differed by 0.01 eV per atom on average in the coupling's effect on the formation energy.", "The hull is built from a list of measured and predicted phases of these elements, in the same method. Most of those were relaxed by a learned potential and then loosely by DFT, which in a few left the potential's cell as it was.", "In our tests the cohesive energies of 22 transition metals missed by 0.4 eV per atom on average, and a compound carries its elements' errors in proportion.", "The states at the Fermi level are averaged over about 0.1 eV.", "Our list of phases has no other structure of this formula, so none was compared."], "values": {"formation_energy_eV_per_atom": -0.627, "energy_above_hull_meV_per_atom": 23, "cohesive_energy_eV_per_atom": 5.18, "band_gap_eV": 0.0, "states_at_fermi_level_per_eV_per_atom": 0.19, "unenhanced_sommerfeld_coefficient_mJ_per_K2_per_mol_of_atoms": 0.45, "density_g_per_cm3": 11.2, "volume_Å3_per_atom": 16.43, "magnetic_order": "none", "formation_energy_with_spin_orbit_eV_per_atom": -0.615, "band_gap_with_spin_orbit_eV": 0.0, "states_at_fermi_level_with_spin_orbit_per_eV_per_atom": 0.19, "dimensions_of_bonding": 3, "is_polar": false, "nearest_neighbours_Å": {"Ir–B": 2.07, "Zn–Zn": 2.53, "La–B": 2.87}, "neighbours": {"La": "2 B at 2.87 Å (180° apart), 8 Zn at 3.19 Å and 8 Ir at 3.54 Å", "Ir": "2 B at 2.07 Å (180° apart), 4 Zn at 2.62 Å, 4 Ir at 2.93 Å and 4 La at 3.54 Å", "Zn": "1 Zn at 2.53 Å, 4 Ir at 2.62 Å and 4 La at 3.19 Å", "B": "4 Ir at 2.07 Å and 2 La at 2.87 Å [BIr₄La₂ octahedron]"}, "lowest_mixture_of_other_formulas": [{"formula": "LaIr2B2", "space_group": "Fddd", "share_of_atoms": 0.417, "formation_energy_eV_per_atom": -0.848, "structure_is_by_analogy": true}, {"formula": "LaIr2Zn3", "space_group": "P6/mmm", "share_of_atoms": 0.417, "formation_energy_eV_per_atom": -0.569, "structure_is_from": "Alexandria"}, {"formula": "LaIr2Zn9", "space_group": "I4_1/amd", "share_of_atoms": 0.167, "formation_energy_eV_per_atom": -0.358, "structure_is_from": "Alexandria"}], "energy_above_that_mixture_meV_per_atom": 23}, "structure": {"cell": {"a": 4.146, "c": 5.736}, "sites": [["La", "1a", 0, 0, 0], ["Ir", "2e", 0, 0.5, 0.5], ["Zn", "2h", 0.5, 0.5, 0.2209], ["B", "1b", 0, 0, 0.5]], "relaxed_in": "r²SCAN", "before_relaxation": {"source": "a calculated one from the Alexandria database", "space_group": "P4/mmm", "cell": {"a": 4.173, "c": 5.773}, "sites": [["La", "1a", 0, 0, 0], ["Ir", "2e", 0, 0.5, 0.5], ["Zn", "2h", 0.5, 0.5, 0.219], ["B", "1b", 0, 0, 0.5]]}}, "notes_on_the_results": {"notes": ["The formation energy is relative to double hcp La, fcc Ir, hcp Zn and α-rhombohedral B.", "No lower state came from starting with parallel or opposed spins.", "Its electrons could fill whole bands, but these overlap the next by at least 1.34 eV."]}, "run_times": {"relaxation_and_ground_state": ["The learned potential PET-MAD, first guess at the structure, which DFT may not use (6 atoms): 11 s on 4 vCPUs (AMD EPYC).", "Our DFT code, r²SCAN single point, 13 runs: from 6 s (6 atoms, 360 k-points, light settings) to 19 s (12 atoms, 180 k-points, spin-polarised, light settings) on 4 vCPUs (AMD EPYC), summing to 2.2 min.", "Our DFT code, r²SCAN single point (12 atoms, 216 k-points, spin-polarised, light settings): 7 s on 16 vCPUs (AMD EPYC).", "Our DFT code, r²SCAN relaxation (6 atoms, 392 k-points, 5 steps): 10 s on 4 vCPUs (AMD EPYC).", "Our DFT code, r²SCAN single point with band energies (6 atoms, 490 k-points, bands at 207 k-points): 11 s on 4 vCPUs (AMD EPYC).", "Our DFT code, r²SCAN single point with density of states (6 atoms, 245 k-points, 1,960-point k-mesh for the density of states): 10 s on 4 vCPUs (AMD EPYC).", "Our DFT code, r²SCAN+SOC single point with density of states (6 atoms, 245 k-points, 1,960-point k-mesh for the density of states): 13 s on 16 vCPUs (AMD EPYC).", "Together these used 17 vCPU-minutes."]}}